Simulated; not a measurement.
{"property": "formation energy and charge levels of a defect in a 2D semiconductor or insulator", "host": "monolayer phosphorene (black phosphorus)", "formula": "P", "defect": "an adatom of As", "symbol": "As_ad", "series": ["Adatoms on monolayer phosphorene, with what is put in changing", "Monolayers with As as an adatom, with the host changing"], "method": "Plane-wave PAW DFT in our DFT code, on a free-standing monolayer that repeats only in its plane, with no symmetry and no vibrations. r²SCAN+rVV10 made 95 rough relaxations in a cell of 48 sites at one k-point, from different sites, remade bonds, random moves and net spins, and from the lowest neutral shapes among 120 relaxations in a learned potential. The search had no starts from the learned potential PET-MAD. In 3,051 other cases its starts gave a neutral form over 0.1 eV (4% of a typical gap) below the other first starts' in 1.0%, and such a form of another defect in 2.4%. That test covered only neutral states. r²SCAN+rVV10 relaxed the lowest few at each charge in the main cell of 144 sites at Γ, and HSE06, which has no dispersion here, relaxed the lowest few of those, and each charge's shape at the next. r²SCAN+rVV10 also tried HSE06's lowest. rev-vdW-DF2 relaxed only r²SCAN+rVV10's lowest, or failing that HSE06's. Each of these three functionals has its own lattice, which is held. Forces were brought under 0.025 eV/Å. The charges from −2 to +2 were tried. The screened hybrid is a single point on HSE06's structure. It is r²SCAN with a share of exact exchange that follows the sheet's calculated screening, from 7% at short range to 100% at long range. Spin–orbit coupling is only in the values that name it, which are single points with any moment along the normal. Each listed charge's lowest state in the main cell was tested by our DFT code's search for lower electronic states. A charged cell is corrected to a lone defect by our own form of the dielectric-slab correction (after Komsa and others, Phys. Rev. X 4, 031044), with r²SCAN+rVV10's static polarisabilities and the far atoms' potentials.", "lab_check_and_known_error": "This kind missed its lab check for levels, sites and ionisation energies, and passed it for the type of doping. The levels were measured by tunnelling in Mo and W dichalcogenides on substrates, while these sheets are free, and are themselves uncertain by 0.1 to 0.35 eV. With spin–orbit shifts added, HSE06's one-electron levels missed 21 measured depths by 0.30 eV on average (14% of the gap, against a mark of 10%), mostly by being shallower, and ordered 87% of clearly different pairs rightly. Its charge transition levels missed 12 by 0.29 eV (15%), the screened hybrid's by 0.27 (14%), and both ordered only 55% rightly. HSE06 had the measured type of doping in 24 of 26 cases, and the site, shape or spin in 10 of 14, some of them measured on thicker crystals, and two hosts' ionisation energies missed by 3% on average. Before doubtful measurements were set aside those were 25 of 29, 10 of 15 and, for three hosts, 6%. No formation energy was checked against a measurement. In r²SCAN+rVV10, and mostly in Mo and W dichalcogenides, a cell about twice as large moved formation energies and levels by 0.02 eV on average (under 1% of the mean energy or gap), though a shallow carrier's can move by 0.2. In that functional VASP repeated 49 formation energies to 0.02 eV on average (0.7% of their mean size), and 99 levels to under 0.01 eV (0.3% of the gap). In 59 cases from across this kind, a search with three times the starts found an HSE06 state that was over 0.1 eV lower (4% of a typical gap) at 10 of 195 charges, by up to 0.85 eV, though at none in a Mo or W dichalcogenide.", "definitions": "A defect counts as named while its guests stay near their sites and no other atom leaves its own by most of a bond. Other defects of the same atoms, such as swaps, weren't searched in full. Charge transition levels are thermodynamic, between the lowest shapes and spins found at each charge, and include the weakly screened energy of charging a sheet in vacuum. Of the band gaps, only the screened hybrid's and G₀W₀'s have that energy too, so a level just beyond another method's edge (a negative depth) can be inside a free sheet's gap. The screened hybrid's depths can be a few tenths of an eV too large, as its gap is mostly wider than G₀W₀'s and lacks spin–orbit coupling. A substrate or a dielectric would narrow the gap, and make donors and acceptors shallower. A carrier spreads over the cell if its mean weight on the outer half of the atoms is over 60% of that on all. A charge that is only such a carrier isn't counted, and a method that doesn't hold a charge has no value for its levels. A defect that is positive at mid-gap acts as a donor, and one that is negative as an acceptor, while a neutral one may still be a deep trap. There two charges are given where a level lies within 0.1 eV, and a neutral defect's spread carrier counts as given up. The screening length is 2π times the in-plane polarisability. One-electron levels are Kohn–Sham eigenvalues above that method's valence band, aligned by the far atoms with no charge correction. They're among the ten bands on either side of the last filled one, less those that spread over the cell. Without spin or spin–orbit coupling each holds two electrons. HSE06's solid reservoirs have r²SCAN+rVV10's cells, which are scaled to its own minimum unless they hold layers, chains or molecules. In a limit that is rich in one of the host's elements, the monolayer sets the other's, and no further compound is considered. A method in which the monolayer is unstable against its elements has no such limits. Heights count from the bent sheet, and nearest atoms are in Å from the defect's middle, with z along the normal. Moments are Hirshfeld's. A small v is a vacancy.", "notes": ["As_ad(-1) is counted, in r²SCAN+rVV10 and the runs that start from it, with another shape. There: One As lies 1.43 Å beyond the sheet's outer plane of atoms, with 2 P at 2.16 and 2.67 Å. The sheet bends by 0.3 Å across the cell.", "As_ad(-1) bends or strains the whole cell, so its energy depends on the cell's size.", "At the charge +2, r²SCAN+rVV10 didn't hold a further hole at the defect.", "At the charge -2, r²SCAN+rVV10 didn't hold a further electron at the defect."], "host_values": {"lattice_constants_Å": {"HSE06": [3.284, 4.583], "r²SCAN+rVV10": [3.288, 4.587], "rev-vdW-DF2": [3.309, 4.541]}, "bonds_in_HSE06_Å": {"P–P": [2.2, 2.23]}, "band_gap_eV": {"HSE06": 1.6, "screened hybrid": 2.15, "r²SCAN+rVV10": 1.03, "rev-vdW-DF2": 0.78, "r²SCAN+rVV10 with spin–orbit coupling": 1.03, "G₀W₀ from r²SCAN, on HSE06's structure": 2.18}, "valence_band_from_the_vacuum_eV": {"HSE06": -5.46, "screened hybrid": -5.76, "r²SCAN+rVV10": -5.2, "rev-vdW-DF2": -5.16, "r²SCAN+rVV10 with spin–orbit coupling": -5.2}, "static_screening_length_in_r²SCAN+rVV10_Å": 32.4}, "formation_energy_when_neutral_eV": {"from solid As (R-3m)": {"HSE06": 1.67, "r²SCAN+rVV10": 1.59, "rev-vdW-DF2": 1.49}}, "energy_released_as_the_free_neutral_atom_joins_the_sheet_eV": {"HSE06": 1.07, "r²SCAN+rVV10": 1.48, "rev-vdW-DF2": 1.7}, "charge_with_the_Fermi_level_at_mid_gap": {"HSE06": "0", "screened hybrid": "0", "r²SCAN+rVV10": "0", "rev-vdW-DF2": "0"}, "charges_stable_within_the_gap": {"HSE06": [1, 0, -1], "screened hybrid": [1, 0, -1]}, "charge_transition_levels": [{"transition": "(+1/0)", "from_the_vacuum_eV": {"HSE06": -4.83, "screened hybrid": -4.91, "r²SCAN+rVV10": -4.93, "rev-vdW-DF2": -4.96, "r²SCAN+rVV10 with spin–orbit coupling": -4.93}, "above_the_valence_band_eV": {"HSE06": 0.63, "screened hybrid": 0.85, "r²SCAN+rVV10": 0.26, "rev-vdW-DF2": 0.19, "r²SCAN+rVV10 with spin–orbit coupling": 0.26}, "below_the_conduction_band_eV": {"HSE06": 0.97, "screened hybrid": 1.3, "r²SCAN+rVV10": 0.77, "rev-vdW-DF2": 0.59, "r²SCAN+rVV10 with spin–orbit coupling": 0.77}}, {"transition": "(0/-1)", "caution": "Some of these results are doubtful; see the notes after them.", "from_the_vacuum_eV": {"HSE06": -4.14, "screened hybrid": -4.09, "r²SCAN+rVV10": -4.16, "rev-vdW-DF2": -4.29, "r²SCAN+rVV10 with spin–orbit coupling": -4.17}, "above_the_valence_band_eV": {"HSE06": 1.32, "screened hybrid": 1.67, "r²SCAN+rVV10": 1.03, "rev-vdW-DF2": 0.87, "r²SCAN+rVV10 with spin–orbit coupling": 1.03}, "below_the_conduction_band_eV": {"HSE06": 0.28, "screened hybrid": 0.48, "r²SCAN+rVV10": 0.0, "rev-vdW-DF2": -0.09, "r²SCAN+rVV10 with spin–orbit coupling": 0.0}, "notes_on_the_results": {"caution": ["At the charge -1, r²SCAN+rVV10 has another shape or spin than HSE06, and rev-vdW-DF2 starts from that."]}}], "agreement_of_the_methods": "HSE06, r²SCAN+rVV10 and rev-vdW-DF2 agree on the sign of the formation energy from the elements, and span 0.18 eV, or 11% of the largest. HSE06, screened hybrid, r²SCAN+rVV10 and rev-vdW-DF2 agree on its charge at mid-gap. From the vacuum, the 4 functionals' (+1/0) levels span 0.13 eV, or 8% of HSE06's gap. From the vacuum, the 4 functionals' (0/-1) levels span 0.20 eV, or 13% of HSE06's gap.", "states": [{"charge": 1, "method": "HSE06", "net_spin_μB": 0, "structure": "One As lies 1.46 Å beyond the sheet's outer plane of atoms, bridging two atoms, with 2 P at 2.30 Å. The sheet bends by 0.2 Å across the cell.", "Bader_charges_e": ["As +0.17"], "one_electron_levels_in_the_gap_eV": {"HSE06": ["1.26: empty, 91% on P, 9% on As"], "r²SCAN+rVV10 with spin–orbit coupling": ["0.76 (×2): empty"]}, "charge_correction_eV": 0.62, "nearest_atoms": ["As 0.00 0.00 2.28", "P 0.65 1.53 0.69", "P -0.65 -1.53 0.69", "P 2.54 -1.59 0.83", "P -2.55 1.58 0.83"]}, {"charge": 0, "method": "HSE06", "net_spin_μB": 1, "structure": "One As lies 1.45 Å beyond the sheet's outer plane of atoms, bridging two atoms, with 2 P at 2.26 and 2.35 Å.", "largest_moments_μB": ["As 0.19", "P 0.16", "P 0.13", "P 0.10", "P 0.08"], "Bader_charges_e": ["As +0.06"], "one_electron_levels_in_the_gap_eV": {"HSE06": ["0.61: up, filled, 82% on P, 18% on As", "0.03: down, filled, 81% on P, 18% on As", "1.32: down, empty, 87% on P, 13% on As"], "r²SCAN+rVV10 with spin–orbit coupling": ["0.44: filled", "0.85: empty"]}, "nearest_atoms": ["As 0.00 0.00 2.56", "P 0.59 1.52 1.00", "P -0.85 -1.65 1.12", "P 2.37 -1.69 1.18", "P -2.62 1.52 1.14"], "next_states_found": [{"higher_by_eV": {"HSE06": 0.27}, "net_spin_μB": 1, "structure": "One P lies 1.10 Å outwards and 1.25 Å sideways from a site of P, with 2 P at 2.22 Å and 1 As at 2.30 Å. From it, that site's other neighbours are 1 P at 3.38 Å. One As lies 0.82 Å outwards and 1.04 Å sideways from a site of P, with 2 P at 2.30 and 2.35 Å. The sheet bends by 0.6 Å across the cell."}]}, {"charge": -1, "method": "HSE06", "net_spin_μB": 0, "structure": "One P lies 1.06 Å outwards and 1.23 Å sideways from a site of P, with 2 P at 2.22 Å and 1 As at 2.26 Å. From it, that site's other neighbours are 1 P at 3.29 Å. One As lies 0.85 Å outwards and 1.03 Å sideways from a site of P, with 2 P at 2.26 and 2.30 Å. The sheet bends by 0.8 Å across the cell.", "Bader_charges_e": ["P -0.10", "As +0.02"], "one_electron_levels_in_the_gap_eV": {"HSE06": ["0.54: filled, 55% on P, 45% on As"], "r²SCAN+rVV10 with spin–orbit coupling": ["0.36 (×2): filled", "0.45 (×2): filled"]}, "charge_correction_eV": 0.61, "nearest_atoms": ["P 0.00 1.16 2.77", "As 0.00 -1.10 2.61", "P 0.00 -1.02 0.31", "P 1.84 1.88 1.75", "P -1.84 1.88 1.75", "P -1.69 -3.44 1.61", "P 1.70 -3.44 1.62", "P 1.62 -2.39 -0.33", "P -1.62 -2.39 -0.33", "P 1.63 2.22 -0.43", "P -1.63 2.23 -0.43", "P -3.16 0.09 1.83", "P 3.17 0.09 1.83"], "next_states_found": [{"higher_by_eV": {"HSE06": 0.06}, "net_spin_μB": 0, "structure": "One As lies 1.45 Å beyond the sheet's outer plane of atoms, bridging two atoms, with 2 P at 2.18 and 2.43 Å. The sheet bends by 0.3 Å across the cell."}]}], "lowest_neutral_shapes_of_the_search": [{"method": "r²SCAN+rVV10, roughly, in the small cell", "above_the_lowest_eV": 0.0, "net_spin_μB": 1, "structure": "One As lies 1.41 Å beyond the sheet's outer plane of atoms, bridging two atoms, with 2 P at 2.28 and 2.30 Å."}, {"method": "r²SCAN+rVV10, roughly, in the small cell", "above_the_lowest_eV": 0.4, "net_spin_μB": 1, "structure": "One P lies 1.07 Å outwards and 1.28 Å sideways from a site of P, with 2 P at 2.21 Å and 1 As at 2.31 Å. From it, that site's other neighbours are 1 P at 3.43 Å. One As lies 0.77 Å outwards and 1.01 Å sideways from a site of P, with 2 P at 2.31 and 2.36 Å. The sheet bends by 0.2 Å across the cell."}, {"method": "r²SCAN+rVV10, roughly, in the small cell", "above_the_lowest_eV": 0.78, "net_spin_μB": 1, "structure": "One As lies 2.07 Å beyond the sheet's outer plane of atoms, bridging two atoms, with 2 P at 2.20 and 2.40 Å. Of the host's atoms, these have drawn apart: P–P from 2.25 to 2.85 Å."}], "run_times": ["r²SCAN+rVV10 single point in our DFT code (48 atoms): 12 s on 4 vCPUs (AMD EPYC).", "r²SCAN+rVV10 rough relaxations of the search, up to eight in turn, in our DFT code, 16 runs (49 atoms): 39 to 2,236 s each on 4 vCPUs (AMD EPYC 9755).", "relaxations with a learned potential, and not DFT (49 atoms): 5 s on one shared H100.", "r²SCAN+rVV10 single point in our DFT code, 5 runs (144 to 145 atoms): 32 to 169 s each on 16 vCPUs (AMD EPYC, AMD EPYC 9755).", "r²SCAN+rVV10 relaxation in our DFT code, 8 runs (145 atoms): 202 to 441 s each on 16 vCPUs (AMD EPYC 9755).", "HSE06 single point in our DFT code (144 atoms): 13 s on one H200.", "HSE06 relaxation in our DFT code, 10 runs (145 atoms): 13 to 26 s each on one H100.", "HSE06 search for a lower electronic state in our DFT code, 4 runs (145 atoms): 28 to 32 s each on one H100.", "r²SCAN+rVV10 search for a lower electronic state in our DFT code, 3 runs (145 atoms): 273 to 375 s each on 16 vCPUs (AMD EPYC 9755).", "screened hybrid single point in our DFT code (144 atoms): 35 s on one H200.", "screened hybrid single point with a search for a lower electronic state in our DFT code, 3 runs (145 atoms): 43 to 89 s each on one H100.", "rev-vdW-DF2 single point in our DFT code (144 atoms): 20 s on 16 vCPUs (AMD EPYC).", "rev-vdW-DF2 relaxation with a search for a lower electronic state in our DFT code, 3 runs (145 atoms): 138 to 491 s each on 16 vCPUs (AMD EPYC 9755).", "r²SCAN+rVV10 spin–orbit single point in our DFT code (144 atoms): 10 s on one H100.", "r²SCAN+rVV10 spin–orbit single point with a search for a lower electronic state in our DFT code, 3 runs (145 atoms): 11 to 32 s each on one H100."]}